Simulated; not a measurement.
{"formula": "Tl2F5", "space_group": "C2/c", "property": "plasma frequency and Fermi velocity", "method": {"name": "r²SCAN", "program": "The DFT code and BoltzTraP2 26.3.1", "known_error": "In our tests on 28 metals, its plasma frequencies missed the measured ones by 13% in the median and were mostly too high, most of all in the magnets Fe and FeSn, at 1.7 and 2.6 times the measured."}, "notes": ["BoltzTraP2 interpolated the bands from 2461 irreducible k-points. The sums over the Fermi surface are at 300 K, without spin–orbit coupling. The plasma frequency is Drude's, unscreened. All electrons are taken to have one mean free path λ, which isn't calculated. Correlations that make electrons heavier are left out."], "caution": "The crystal's structure or ground state is in some doubt; see the notes after the results.", "values": {"plasma_frequency_eV": 2.99, "rms_fermi_velocity_1e5_m_per_s": 5.36, "resistivity_times_mean_free_path_1e-16_ohm_m2": 30.6, "lowest_plasma_frequency_eV": 2.82, "highest_plasma_frequency_eV": 3.26, "resistivity_times_mean_free_path_along_best_axis_1e-16_ohm_m2": 27.6, "resistivity_times_mean_free_path_along_worst_axis_1e-16_ohm_m2": 34.1}, "structure": {"cell": {"a": 12.773, "b": 5.213, "c": 5.945, "beta": 100.51}, "sites": [["Tl", "8f", 0.1163, 0.2268, 0.0899], ["F", "4e", 0, 0.9303, 0.25], ["F", "8f", 0.085, 0.3886, 0.4231], ["F", "8f", 0.2153, 0.0762, 0.8276]], "relaxed_in": "r²SCAN", "starting_structure": "a calculated one from the Alexandria database"}, "ground_state": {"method": "r²SCAN", "program": "dft", "energy_above_hull_meV_per_atom": 69, "magnetic_order": "none"}, "notes_on_the_results": {"notes": ["The plasma frequency is 3.26 eV at 17° from the normal to the ab plane, 2.86 along b and 2.82 at 17° from a, with a root mean square of 2.99. On their own k-mesh, these sums have 0.17 states per eV and atom at the Fermi level.", "The resistivity times λ is 27.6 × 10⁻¹⁶ Ω m² at 15° from the normal to the ab plane, 30.9 along b and 34.1 at 15° from a, with a harmonic mean of 30.6.", "The remaining notes are on the crystal's structure and ground state.", "The crystal lies 69 meV per atom above another structure of this formula, one built by analogy with a form of TlY₃F₁₀, in space group P6_3mc.", "In our runs, under 1% of the halogen-rich crystals that began from a measured structure were metals without moments. So the real crystal may distort, split its valences or take moments, and have a gap, though HSE06 seldom opened one in such a metal's own structure."]}, "run_times": {"this_property": ["r²SCAN single point with band energies, 8 runs (14 atoms, 240 k-points): from 5 s (bands at 112 k-points) to 41 s (bands at 1,231 k-points) on 16 vCPUs, summing to 2.7 min.", "BoltzTraP2, band interpolation and Boltzmann transport, 4 runs (14 atoms, 3 bands): from 3 s (112 irreducible k-points) to 26 s (2,461 irreducible k-points) on 4 vCPUs (Intel Xeon), summing to 37 s.", "Together these used 45 vCPU-minutes."]}}